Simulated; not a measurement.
{"formula": "Mn24Al5", "space_group": "I-43m", "property": "orbital make-up of the electronic states", "method": {"name": "r²SCAN, with Löwdin's projections of the states", "program": "our DFT code", "known_error": "In our tests on 61 crystals, our DFT code and VASP agreed within 0.05 eV on a centre and 1 point on a share nine times in ten, but another choice of orbitals often changes a share by 10 to 60% of itself, and typically moves a centre by 0.1 eV, or by 0.3 for an early metal's d and 0.7 for a metal's p."}, "notes": ["Our DFT code projects the states on free atoms' orbitals, made orthogonal by Löwdin's method, and our own script averages over energy, so counts and shares are approximate.", "A shell's centre is the mean energy of the middle 80% of its filled states, over all its element's atoms, and its marks are the means around their 10% and 90% points. Its count includes its share of the bonds, so a formally empty shell has one too.", "Energies are from the Fermi level, and states are counted down to −12 eV, or −17 for Al 3p. A shell may have gaps between its marks, so its centre is a mean and needn't be a level. Weight in a distant band can pull a mark far out, and the centre too.", "Densities of states are of both spins, and are converged to about 5%, except beside narrow peaks and in dips. Those at the Fermi level are averaged over about 0.1 eV, so beside a steep edge they take in its tail.", "The rest of the states lies in shells that aren't named, such as most elements' outer s, or in no orbital, as between the atoms. Most metals' empty p shells aren't projected on, so their neighbours' counts and shares take in part of that weight.", "The remaining notes are on the crystal's structure and ground state.", "r²SCAN can give a metal moments that are too large, or that the real one lacks, and can choose the wrong order.", "r²SCAN's large moments on Mn made several metals' volumes over 5% too large in our tests."], "caution": "The crystal's structure or ground state is in some doubt; see the notes after the results.", "structure": {"cell": {"a": 9.223}, "sites": [["Mn", "24g", 0.0884, 0.0884, 0.2787], ["Mn", "24g", 0.1435, 0.1435, 0.5321], ["Al", "2a", 0, 0, 0], ["Al", "8c", 0.3172, 0.3172, 0.3172]], "relaxed_in": "r²SCAN", "starting_structure": "a calculated one from the Alexandria database"}, "values": {"filled_shells": {"Mn 3d": {"electrons_per_atom": 5.7, "centre_eV": -2.96, "lower_mark_eV": -4.5, "upper_mark_eV": -0.9}, "Al 3p": {"electrons_per_atom": 2.8, "centre_eV": -3.74, "lower_mark_eV": -6.6, "upper_mark_eV": -1.0}}, "states_at_the_fermi_level_per_eV_per_atom": 0.56, "mean_states_per_eV_per_atom_in_ranges_from_the_fermi_level": {"−1.5 to 0 eV": 0.66, "−0.3 to 0 eV": 0.65, "0 to 0.3 eV": 0.64, "0 to 1.5 eV": 1.02}, "shares_at_the_fermi_level_percent": {"Mn 3d": 80, "Al 3p": 5, "the rest": 15}, "states_at_the_fermi_level_per_eV_per_atom_of_its_element": {"Mn 3d": 0.54, "Al 3p": 0.18}}, "ground_state": {"method": "r²SCAN", "program": "our DFT code", "energy_above_hull_meV_per_atom": 74, "magnetic_order": "antiferromagnetic"}, "notes_on_the_results": {"notes": ["Within 1.5 eV of the Fermi level the density of states, per eV and atom and averaged over about 0.1 eV, is highest (1.35) at +1.35 eV. Within 1.5 eV of the Fermi level it is lowest (0.50) at −1.15 eV.", "The remaining notes are on the crystal's structure and ground state.", "A non-collinear magnetic order, of which none was calculated, is likely to be lower.", "In its magnetic order, a distortion strains the crystal by up to 1.0% and shifts atoms by up to 0.08 Å, which is averaged out in the structure that is given."]}, "run_times": {"this_property": ["Our DFT code, r²SCAN single point with density of states (58 atoms, 75 k-points, 405-point k-mesh for the density of states, spin-polarised): 27 min on 16 vCPUs (AMD EPYC)."]}}